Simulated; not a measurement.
{"material": "amorphous Sb₂₅Ge₇Se₆₈", "nominal_atomic_percent": {"Ge": 7.0, "Sb": 25.0, "Se": 68.0}, "how_its_cells_were_made": "A learned potential (a NEP) cooled 6 melts of about 100 atoms (starting temperature 1200 K) at 0.7 K/ps, under 0.3 GPa, and another, PET-MAD, annealed them. VASP, in r²SCAN+rVV10 without spin, then relaxed each glass's atoms and volume at 0 K. The melts were cooled under a load, which was chosen to bring six trial glasses near their measured densities. So fast a quench leaves more disorder than a real glass has, and the composition may really crystallise or unmix.", "cell": "Number 5 of 6. One cell's values scatter about the glass's.", "atoms_in_the_cell": {"Ge": 7, "Sb": 24, "Se": 66}, "structure": {"method": "A learned potential's quench, last relaxed in r²SCAN+rVV10 by our DFT code.", "cubic_cell_side_angstrom": 14.384, "positions_angstrom": {"Ge": [[0.44, 2.13, 4.94], [9.8, 7.16, 9.81], [10.47, 1.14, 14.17], [11.62, 9.23, 4.9], [8.44, 10.02, 10.08], [11.75, 8.5, 0.14], [4.6, 6.52, 3.88]], "Sb": [[11.61, 1.61, 6.36], [13.98, 6.0, 14.23], [5.32, 3.66, 7.51], [8.99, 11.36, 3.41], [12.53, 4.42, 2.98], [5.18, 10.9, 3.52], [10.35, 0.0, 9.5], [1.8, 3.97, 11.24], [13.3, 1.29, 12.15], [12.57, 8.19, 7.85], [5.19, 1.4, 12.64], [2.68, 13.43, 5.39], [1.91, 9.45, 4.27], [7.12, 13.56, 0.98], [6.17, 12.5, 10.94], [3.01, 6.88, 9.0], [8.84, 3.48, 5.73], [1.28, 9.45, 12.63], [1.84, 10.44, 8.78], [6.17, 4.83, 0.84], [7.05, 14.01, 5.67], [14.03, 13.58, 8.58], [7.67, 7.5, 5.17], [7.97, 2.35, 9.87]], "Se": [[7.68, 7.98, 9.1], [7.55, 10.99, 5.46], [0.23, 2.81, 2.71], [5.28, 6.58, 6.14], [1.53, 8.19, 7.33], [11.77, 10.88, 0.11], [4.0, 12.89, 7.63], [4.9, 13.68, 3.95], [10.55, 2.14, 12.05], [9.55, 7.55, 0.53], [7.48, 0.36, 11.7], [6.53, 3.84, 11.49], [3.98, 10.15, 5.71], [10.04, 13.99, 6.89], [3.57, 10.25, 11.59], [12.76, 0.71, 0.23], [14.33, 9.75, 10.43], [1.06, 6.4, 10.59], [12.01, 1.97, 8.86], [9.36, 2.59, 1.39], [12.69, 7.54, 12.57], [6.69, 2.27, 5.0], [8.58, 14.05, 3.57], [0.84, 11.89, 13.41], [13.57, 0.13, 5.34], [7.73, 4.64, 7.85], [11.27, 12.51, 3.79], [2.66, 1.69, 0.15], [1.48, 12.96, 10.37], [10.77, 9.89, 6.96], [7.62, 10.97, 1.23], [12.03, 4.43, 0.48], [13.29, 7.73, 1.78], [8.02, 12.0, 8.88], [13.06, 7.44, 5.35], [5.94, 1.38, 8.63], [13.86, 3.91, 6.3], [0.14, 11.48, 7.09], [13.65, 3.87, 11.81], [13.97, 11.22, 0.9], [9.62, 5.63, 11.61], [12.95, 10.88, 3.8], [9.48, 13.38, 14.29], [5.01, 4.89, 9.96], [2.41, 4.01, 0.48], [11.03, 6.07, 8.14], [12.15, 12.59, 10.07], [5.07, 13.16, 13.56], [4.55, 8.37, 10.53], [7.39, 10.56, 12.14], [4.08, 5.18, 13.68], [2.69, 1.67, 5.53], [1.68, 0.93, 12.52], [3.23, 14.26, 9.39], [9.88, 8.79, 3.33], [6.24, 7.99, 2.95], [6.45, 2.22, 0.42], [2.34, 6.95, 3.51], [2.85, 10.71, 2.21], [10.81, 2.39, 3.22], [4.9, 4.33, 3.02], [8.43, 7.22, 12.88], [1.53, 4.57, 7.28], [10.7, 9.29, 10.48], [8.82, 5.42, 4.02], [1.93, 2.85, 8.81]]}}, "density": {"method": "The volume that VASP's r²SCAN+rVV10 gave after the learned potential's quench.", "known_error": "It was about 4% under the measured density in 32 chalcogenide glasses and films.", "g_per_cm3": 4.82}, "thermal_conductivity": {"method": "Calculated by the harmonic theory of Allen and Feldman, in r²SCAN+rVV10 without spin, by our plane-wave PAW DFT code. That relaxed the cell's atoms again at its volume, to 0.003 eV/Å, and found its force constants by perturbation theory, at 300 eV and Γ. They were interpolated to 4×4×4 wavevectors, with the long-ranged forces of the Born charges. A mode's diffusivity sums its couplings to the others by the heat flux, and we gave that sum's delta function a Gaussian's standard deviation of 0.36 meV, which is four spacings of the lower half of the modes. The modes have Bose–Einstein statistics, and the structure is frozen at every temperature. Anharmonicity, the long free paths of sound waves, any electrons' heat and a film's interfaces are left out.", "known_error": "It usually reads low, and it failed its check on changes. For about 35 chalcogenide glasses and films at room temperature, it gave a median of about 0.75 of the measured value, and 0.6 to 1.15 for eight in ten. Most bulk selenides read about 0.7, as did Ge₂Sb₂Te₅, the best-measured film, while one laboratory's films and two Te-rich glasses mostly read high. It followed the changes among bulk Ge–Ga–Se glasses, but among like tellurides it did worse than assuming none. Other temperatures are unchecked, and many such glasses soften or crystallise below 600 K.", "cautions": ["Some of these results are doubtful; see the notes after them."], "at_300_k_w_per_m_k": 0.148, "along_x_y_and_z_at_300_k_w_per_m_k": [0.143, 0.156, 0.146], "by_temperature_w_per_m_k": {"100 K": 0.135, "150 K": 0.143, "200 K": 0.146, "250 K": 0.147, "300 K": 0.148, "400 K": 0.149, "500 K": 0.15, "600 K": 0.15}, "notes_on_the_results": {"cautions": ["In this cell, some interpolated modes away from Γ are imaginary, and are left out."]}}, "dielectric_response": {"method": "Perturbation theory in r²SCAN+rVV10 by our DFT code, on one shifted k-point, with the ions' part from the harmonic modes at Γ. One soft mode can dominate that part in a cell.", "known_error": "These weren't checked against measurements, and defect levels in a quenched cell's gap can inflate them. In 99 chalcogenide cells the electronic constant was a median 6% above that of a method in VASP, and the static one 9%. In this cell, the program warned that the k-points may be too few for this response.", "electronic_dielectric_constant": 9.07, "static_dielectric_constant": 17.9, "mean_born_charges_e": {"Ge": 2.49, "Sb": 3.04, "Se": -1.37}}, "run_times": ["r²SCAN+rVV10 relaxation, perturbation theory with a field and Allen–Feldman sums in our DFT code (97 atoms): 1,298 s on 16 vCPUs (AMD EPYC)."]}